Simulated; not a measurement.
{"formula": "Ba3MgTa2O9", "space_group": "P-3m1", "property": "point defect", "of": {"defect": "interstitial H"}, "method": {"name": "HSE06 supercell at one k-point, with the atoms held where r²SCAN left them after a search in PBEsol, and corrected for its size", "program": "VASP 6.6.1, with our DFT code for the band gap and the permittivities, and pydefect 0.10.1 for the correction", "known_error": "Hydrogen's levels were 0.09 eV from measured ones on average in eight semiconductors, though in wide gaps it came out deep where a shallow state is also seen."}, "notes": ["Charges from +1 to −1 were calculated, in a supercell of 90 atoms whose images lie 10.0 Å apart. There, at one mean-value k-point, away from Γ, VASP relaxed twelve defect structures with PBEsol, and then, with r²SCAN, the best at each charge that the defect held. A relaxation stops, often at its first step in the second functional, once it is predicted to gain under 4 meV more in the first or 8 meV in the second, and that gain is counted. One that runs out of steps may have up to 50 meV left. The size correction (after Kumagai and Oba) uses a static permittivity of 23 to 30 by axis.", "Only its likeliest places were calculated, so a lower one may have been missed. Only the nearest neighbours are listed, so longer bonds may be left out.", "In such a compound of Ta, HSE06's gap may be too wide as well as too narrow, and the levels' depths err with it.", "The remaining notes are on the crystal's structure and ground state.", "In a wide-gap oxide of Ti, V, Nb, Ta, Mo or W, the gap in r²SCAN is typically 0 to 15% below the measured edge of absorption, by our tests."], "structure": {"cell": {"a": 5.781, "c": 7.103}, "sites": [["Ba", "1a", 0, 0, 0], ["Ba", "2d", "1/3", "2/3", 0.3363], ["Mg", "1b", 0, 0, 0.5], ["Ta", "2d", "1/3", "2/3", 0.823], ["O", "3e", 0.5, 0, 0], ["O", "6i", 0.1719, 0.8281, 0.6752]], "relaxed_in": "r²SCAN", "starting_structure": "a measured one from the Crystallography Open Database"}, "values": {"host_band_gap_eV": 4.86, "stable_charges": [1, -1], "transition_levels": [{"charges": "+1/-1", "above_valence_band_eV": 4.21, "below_conduction_band_eV": 0.64}]}, "ground_state": {"method": "r²SCAN", "program": "our DFT code", "energy_above_hull_meV_per_atom": 0, "magnetic_order": "none"}, "notes_on_the_results": {"notes": ["VASP then ran HSE06 on four of the defect's structures and on the perfect cell, with the atoms held. Those are the states that were stable in r²SCAN or might become so, and the hybrid hasn't tested any other charge. The valence-band top is the perfect cell's highest level, moved by r²SCAN's step from its k-point to the true top, and the gap of 4.9 eV is HSE06's by our DFT code. These values leave out spin–orbit coupling, which narrows the ground state's gap by 0.09 eV.", "As the Fermi level rises through the gap, the defect's charge goes from +1 to −1. (+1/−1) lies 4.21 eV above the valence-band top and 0.64 eV below the conduction-band bottom. It takes more than one electron at once (negative U), and there the charge 0 lies 0.46 eV higher.", "Counting from the valence-band top, the study from r²SCAN's energies, in the same gap, has (+1/−1) at 4.18 eV.", "At a charge of +1, it has 1 O at 0.99 Å. At a charge of −1, it has 1 Ta at 1.77 Å, 2 O at 1.99 Å and 2 Ba at 2.35 to 2.44 Å."]}, "run_times": {"this_property": ["Our DFT code, r²SCAN single point (15 atoms, 4×4×4 k-mesh): 9 s on 4 vCPUs (AMD EPYC).", "Our DFT code, HSE06 single point with band energies (15 atoms, 36 k-points, bands at 1 k-point): 26 s on 16 vCPUs (AMD EPYC).", "Our DFT code, r²SCAN single point with band energies (15 atoms, 100 k-points, bands at 4 k-points): 12 s on 4 vCPUs (AMD EPYC).", "Our DFT code, r²SCAN DFPT Γ-point phonons, permittivity and Born charges with their ground state (15 atoms, 4×4×4 k-mesh, further k-points of its own for the field's response): 30 s on 16 vCPUs (AMD EPYC).", "pydefect, finite-size charge corrections, 17 runs: 2 to 4 s each on 4 vCPUs, summing to 47 s.", "Its runs, timed or not, include those on the perfect crystal, and the semilocal search for the defect's structures."]}}